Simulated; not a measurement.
{"subject": "InN with Ge on 1.39% of the In sites (4.5×10²⁰ cm⁻³)", "series": ["Dopants on 1.39% of the In sites of InN (4.5×10²⁰ cm⁻³)", "Ge on In in InN"], "host": {"name": "InN", "space_group": "P6_3mc", "conventional_vectors_ang": {"a": [1.774, 3.072, 0.0], "b": [1.774, -3.072, 0.0], "c": [0.0, 0.0, -5.722]}, "about": "Its lattice was relaxed beforehand in our DFT code, with r²SCAN.", "conduction_edge_at": "Γ", "valence_edge_at": "Γ"}, "cell": {"about": "One neutral dopant in a periodic cell with the undoped lattice, so the dopants form an ordered array, all of them substitutional, with no pairs, clusters or compensating defects. It doesn't show whether so much can be dissolved, or how much of it would be active in a real sample. In particular, one neutral dopant can't form a negative DX centre by taking another's electron.", "formula": "In71N72Ge", "nearest_dopants_apart_ang": 12.3, "vectors_ang": [[0.0, 12.289, 0.0], [-10.642, 6.144, 0.0], [0.0, 0.0, 17.166]]}, "structure": {"method": "r²SCAN in VASP 6.6.1 (our patched build), on a k-mesh of 3×3×3, through Γ, with our own optimiser. PBEsol first relaxed 6 starts with no symmetry in a cell of 72 atoms: the dopant on its site, with its neighbours moved out or in, with a bond broken in either of two ways, and shaken. r²SCAN then relaxed the lowest few there, each with the symmetry that it nearly had, and the best once more with no symmetry and a bond stretched. The lowest, and up to three others that might be lower at this concentration, were then relaxed in this cell. A form with less symmetry is taken only if it's lower by about 0.03 eV. In r²SCAN, a dopant whose valence differs from the replaced atom's began with a moment, and unless one is given lost it, or was lower without it. A hybrid's own relaxation, which wasn't run, might trap a carrier that this leaves free.", "site": "In site, beside 4 N", "point_group": "3m", "keeps_the_site's_symmetry": true, "dopant's_move_ang": 0.01, "bonds_ang": ["N 1.917", "N 1.919", "N 1.919", "N 1.919"], "the_replaced_atom's_bonds_ang": ["N 2.161", "N 2.161", "N 2.161", "N 2.171"], "atoms_near_the_dopant_ang": ["Ge 0.000 0.000 0.000", "N 0.000 0.000 1.917", "N 0.000 1.814 -0.626", "N -1.571 -0.907 -0.626", "N 1.571 -0.907 -0.626", "In 0.000 2.037 2.809", "In -1.764 -1.018 2.809", "In 1.764 -1.018 2.809", "In 0.000 2.010 -2.856", "In -1.741 -1.005 -2.856", "In 1.741 -1.005 -2.856", "In -1.772 3.030 -0.006", "In 3.510 0.020 -0.006", "In 1.772 3.030 -0.006", "In -1.738 -3.049 -0.006", "In -3.510 0.020 -0.006", "In 1.738 -3.049 -0.006", "N 0.000 0.000 -3.594", "N -1.773 3.064 2.153", "N 3.540 0.004 2.153", "N 1.773 3.064 2.153", "N -1.767 -3.068 2.153", "N -3.540 0.004 2.153", "N 1.767 -3.068 2.153", "N 3.555 2.052 -0.706", "N 0.000 -4.105 -0.706", "N -3.555 2.052 -0.706"]}, "lattice_strain": {"method": "r²SCAN in VASP 6.6.1 (our patched build): the doped cell's stress, less the undoped cell's and corrected for the plane waves' cutoff and the forces left on its atoms, over the host's stiffness. This is the strain that would free the cell, to first order, averaged over the dopant's orientations. It includes the free carriers' own effect. The bands below are at the undoped lattice, and the gap's further change is the undoped host's under this strain, in r²SCAN.", "known_error": "Against measured lattices, for 17 dopants in Si, Ge, diamond, GaAs, GaSb and two oxides, the median error in the strain over the dopants' density was 0.25 Å³, or 9%, with every sign right, which passed our check. In those oxides, Nb's in SrTiO₃ was 1% too large, and Sn's in In₂O₃ 37% too small. It has no layered host.", "mean_linear_strain_percent": -0.112, "by_axis_percent": {"across c": -0.134, "along c": -0.068}, "linear_strain_over_the_dopants'_density_ang3": -2.52}, "bands": {"method": "Each method is a self-consistent run in VASP 6.6.1 (our patched build) on the structure above, with a Gaussian smearing of 0.08 eV and no spin–orbit coupling. Our own script unfolds its orbitals by projecting them on the host's Bloch states. A doped cell's band edge is where most of the weight of the host's edge state has gone, so the dopant's own states may lie in the gap beyond it. Where the dopant splits degenerate states, an edge or valley is the mean of those that fold onto one k-point of the cell. Changes are from the same cell with no dopant, and an edge's own shift is against the mean potential at the cores of the host's atoms beyond the dopant's neighbours. A share on an atom is that of the weight within all the atoms' spheres. Carriers count as free where over half of their orbital (or 35%, if that gives a whole number of them) lies on the host's few states nearest the edge, or nearly all on its nearest dozen, and the edge itself holds some. Two filled orbitals that share one such state evenly count as one. The plane waves reach 430 eV, with the PAW files Ge_d_GW, In_d_GW and N_GW. The undoped host's Fermi surface for that many carriers comes from fine k-meshes of its primitive cell, in the same method, at 0 K, and gives the rigid bands' values. The unfolded band's shift and slope at one pair of k-points then give the values with the dopant, and those with the same carriers in a uniform background in its place. Those points lie away from the array's Bragg planes, on HSE06's surface for the nearest of 0.5, 1, 2 or 3 carriers in the cell. An ordered array also slows an orbital just by mixing in the host's states that it folds nearby, as a random alloy wouldn't. So the slope is divided by that which the same mixture of up to 14 of the nearest would have in the rigid bands. The Fermi level and the edges keep the array's repulsion between those states, except among nearly level ones, whose mean is taken. The optical mass is ne²/ε₀ωp², with ωp unscreened, so a measured plasma edge lies lower by about √ε∞. It has no enhancement by phonons. None of these functionals has the carriers' dynamical screening, which narrows a real doped crystal's gap, and only the hybrid has part of their exchange. The absorption edge is the lowest vertical transition that the carriers don't block, whether or not it's allowed, with no excitons or band tails. The band that holds no carriers is taken to shift as its edge does. The array folds host states near the conduction edge onto each other, and the dopant's self-consistent potential mixes them. The scattering potential is the root-mean-square matrix element between those that first become nearly level, about 0.90 eV from the edge and 0.37 Å⁻¹ apart, times the cell's volume. Where a second band is nearly level at the same wavevector, the mean includes the element with it too, which may be zero by symmetry. In the Born approximation the rate of scattering between them goes as its square. It isn't a mobility, and says nothing of scattering between other states. It's left out where the dopant mixes them strongly with further levels.", "known_error": "The masses missed our check against measured plasma energies: for 10 pairs of host and dopant, HSE06's median error was 32%, and the meta-GGAs' 19 to 34%. In HSE06, Mo in In₂O₃ got no mass, and counts as a miss. P in Ge was within 1%, Sn in In₂O₃ about 10% too light, C in GaAs 45% too heavy, and Nb in SrTiO₃ 65% too light. Two labs' masses for Al in ZnO themselves differ by a factor of 1.8. The rise of the absorption edge, or of the Fermi level over the valence edge, missed our check: for 10 donors in oxides and GaN, HSE06's was always above the measured one, by a median of 0.24 eV, or 82%, and the meta-GGAs' by 0.23 to 0.29 eV. It had the right order in 39 of the 41 pairs of one lab's samples that differ by over 0.05 eV. The gap's narrowing by carriers missed our check: for Si in β-Ga₂O₃ and Zn in GaAs, HSE06 gave only about 12% of that inferred from measurements, and the meta-GGAs about 5%. In our tests on F in ZnO and Al in Si, a cutoff of 620 eV with finer grids moved the meta-GGAs' change of gap, Fermi level and mass by at most 1%. For Al in 54 atoms of Si, a finer k-mesh moved HSE06's by 3%, 1% and under 1%. The array's shape matters. For 147 dopants in two shapes of cell, scaled to one concentration, r²SCAN's change of gap differed by a median of 0.012 eV (28% of it), and for one in ten by over 0.04 eV, or more than its own size. Between two shapes of cell, for 120 donors and acceptors in r²SCAN, the dopant's effect on the Fermi level differed by a median of 0.006 eV (2% of its depth), and for one in ten by over 0.04 eV (9%). Its effect on the mass differed by under 4% of the mass for nine in ten.", "r²SCAN, a meta-GGA": {"k_mesh": "3×3×3, through Γ", "spin": "It was run without spin.", "outcome": "Each dopant gives 1 free electron to the host's conduction band, or 4.5×10²⁰ cm⁻³.", "undoped_gap_eV": 0.068, "conduction_edge": {"note": "It isn't well defined, since this method nearly closes the host's gap, so that it mixes with a valence state of the same symmetry."}, "valence_edge": {"shift_eV": -0.022, "weight_kept_percent": 98, "on_the_dopant_percent": 0.1, "split_between": [{"shift_eV": -0.285, "weight_percent": 8}, {"shift_eV": 0.0, "weight_percent": 90}]}, "free_electrons": {"with_the_dopant": {"fermi_level_above_the_valence_edge_eV": 1.308, "absorption_edge's_rise_eV": 1.34, "optical_mass_in_electron_masses": 0.334, "unscreened_plasma_energy_eV": 1.36}, "undoped_in_a_uniform_background": {"fermi_level_above_the_conduction_edge_eV": 1.255, "absorption_edge's_rise_eV": 1.346, "optical_mass_in_electron_masses": 0.333, "unscreened_plasma_energy_eV": 1.36}, "undoped_with_rigid_bands": {"fermi_level_above_the_conduction_edge_eV": 1.253, "absorption_edge's_rise_eV": 1.353, "optical_mass_in_electron_masses": 0.333, "optical_mass_by_axis": {"across c": 0.344, "along c": 0.314}, "unscreened_plasma_energy_eV": 1.36, "states_at_the_fermi_level_per_eV_cm3": 1.1e+21}, "rigid_bands'_change_with_spin_orbit_coupling": {"fermi_level's_depth_eV": -0.003, "optical_mass_percent": 0}}, "band_at_the_fermi_surface": {"slope_over_the_undoped_band's": 1.0, "with_only_the_seven_nearest_put_down_to_the_array": 1.0, "with_the_array's_own_slowing": 1.0, "weight_kept_percent": 98, "on_the_dopant_percent": 0.5, "on_the_replaced_atom_when_undoped_percent": 0.6}}, "TASK, a meta-GGA made for band gaps": {"k_mesh": "3×3×3, through Γ", "spin": "It was run without spin.", "outcome": "Each dopant gives 1 free electron to the host's conduction band, or 4.5×10²⁰ cm⁻³.", "undoped_gap_eV": 0.585, "gap_change_eV": -0.028, "conduction_edge": {"shift_eV": -0.051, "weight_kept_percent": 99, "on_the_dopant_percent": 0.7}, "valence_edge": {"shift_eV": -0.024, "weight_kept_percent": 98, "on_the_dopant_percent": 0.1, "split_between": [{"shift_eV": -0.299, "weight_percent": 8}, {"shift_eV": 0.001, "weight_percent": 89}]}, "free_electrons": {"with_the_dopant": {"fermi_level_above_the_conduction_edge_eV": 1.177, "fermi_level_above_the_valence_edge_eV": 1.735, "absorption_edge's_rise_eV": 1.252, "optical_mass_in_electron_masses": 0.308, "unscreened_plasma_energy_eV": 1.41}, "undoped_in_a_uniform_background": {"gap_change_eV": -0.024, "fermi_level_above_the_conduction_edge_eV": 1.181, "absorption_edge's_rise_eV": 1.259, "optical_mass_in_electron_masses": 0.307, "unscreened_plasma_energy_eV": 1.41}, "undoped_with_rigid_bands": {"fermi_level_above_the_conduction_edge_eV": 1.173, "absorption_edge's_rise_eV": 1.275, "optical_mass_in_electron_masses": 0.307, "optical_mass_by_axis": {"across c": 0.317, "along c": 0.288}, "unscreened_plasma_energy_eV": 1.41, "states_at_the_fermi_level_per_eV_cm3": 9.7e+20}}, "band_at_the_fermi_surface": {"slope_over_the_undoped_band's": 1.0, "with_only_the_seven_nearest_put_down_to_the_array": 1.0, "with_the_array's_own_slowing": 1.0, "weight_kept_percent": 98, "on_the_dopant_percent": 0.6, "mostly_in_its_shell": "s", "on_the_replaced_atom_when_undoped_percent": 0.5}, "scattering_potential_for_electrons_eV_ang3": 40.0}, "LAK, a meta-GGA made for gaps and bonding": {"k_mesh": "3×3×3, through Γ", "spin": "It was run without spin.", "outcome": "Each dopant gives 1 free electron to the host's conduction band, or 4.5×10²⁰ cm⁻³.", "undoped_gap_eV": 0.345, "gap_change_eV": -0.018, "conduction_edge": {"shift_eV": -0.039, "weight_kept_percent": 99, "on_the_dopant_percent": 0.7}, "valence_edge": {"shift_eV": -0.021, "weight_kept_percent": 97, "on_the_dopant_percent": 0.1, "split_between": [{"shift_eV": -0.281, "weight_percent": 8}, {"shift_eV": 0.003, "weight_percent": 89}]}, "free_electrons": {"with_the_dopant": {"fermi_level_above_the_conduction_edge_eV": 1.18, "fermi_level_above_the_valence_edge_eV": 1.506, "absorption_edge's_rise_eV": 1.258, "optical_mass_in_electron_masses": 0.325, "unscreened_plasma_energy_eV": 1.37}, "undoped_in_a_uniform_background": {"gap_change_eV": -0.009, "fermi_level_above_the_conduction_edge_eV": 1.181, "absorption_edge's_rise_eV": 1.269, "optical_mass_in_electron_masses": 0.324, "unscreened_plasma_energy_eV": 1.38}, "undoped_with_rigid_bands": {"fermi_level_above_the_conduction_edge_eV": 1.178, "absorption_edge's_rise_eV": 1.274, "optical_mass_in_electron_masses": 0.324, "optical_mass_by_axis": {"across c": 0.334, "along c": 0.307}, "unscreened_plasma_energy_eV": 1.38, "states_at_the_fermi_level_per_eV_cm3": 1e+21}}, "band_at_the_fermi_surface": {"slope_over_the_undoped_band's": 1.0, "with_only_the_seven_nearest_put_down_to_the_array": 1.0, "with_the_array's_own_slowing": 1.0, "weight_kept_percent": 98, "on_the_dopant_percent": 0.5, "mostly_in_its_shell": "s", "on_the_replaced_atom_when_undoped_percent": 0.6}, "scattering_potential_for_electrons_eV_ang3": 33.0}, "no_result": {"HSE06": "It wasn't run in this cell."}, "agreement": "The methods agree on the number of free carriers. At the undoped lattice the gap narrows in TASK and LAK. Against the rigid bands', the optical mass changes by no more than 8% in r²SCAN, TASK and LAK."}, "run_times": ["PBEsol relaxation of a doped cell in VASP, 6 runs (72 atoms): 203 to 453 s each on 8 vCPUs (AMD EPYC).", "r²SCAN relaxation of a doped cell in VASP, 3 runs (72 to 144 atoms): 2,092 to 9,041 s each on 32 vCPUs (AMD EPYC).", "r²SCAN bands of the doped cell in VASP (144 atoms): 5,605 s on 32 vCPUs (AMD EPYC).", "r²SCAN bands of the undoped cell in VASP (144 atoms): 5,051 s on 32 vCPUs (Intel Xeon).", "r²SCAN bands of the undoped cell with carriers in a uniform background in VASP (144 atoms): 3,722 s on 32 vCPUs (AMD EPYC).", "TASK bands of the doped cell in VASP (144 atoms): 4,207 s on 32 vCPUs (Intel Xeon).", "TASK bands of the undoped cell in VASP (144 atoms): 4,731 s on 32 vCPUs (AMD EPYC).", "TASK bands of the undoped cell with carriers in a uniform background in VASP (144 atoms): 4,685 s on 32 vCPUs (AMD EPYC).", "LAK bands of the doped cell in VASP (144 atoms): 3,913 s on 32 vCPUs (Intel Xeon).", "LAK bands of the undoped cell in VASP (144 atoms): 4,636 s on 32 vCPUs (AMD EPYC).", "LAK bands of the undoped cell with carriers in a uniform background in VASP (144 atoms): 4,117 s on 32 vCPUs (Intel Xeon).", "r²SCAN stress of the doped cell in VASP (144 atoms): 16,116 s on 32 vCPUs (AMD EPYC).", "r²SCAN stress of the undoped cell in VASP (144 atoms): 5,098 s on 32 vCPUs (AMD EPYC)."]}